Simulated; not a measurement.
{"formula": "YScO2(O2)", "space_group": "Cm", "property": "piezoelectric response", "method": {"name": "r²SCAN, from the Berry phases and stresses of strained cells, the Born charges and the vibrations at Γ, at 0 K", "program": "dft", "known_error": "In our tests of r²SCAN on three crystals like wurtzite, d₃₃ was 2 to 20% from the measured one, and a soft crystal's coefficients, or those whose electrons' and atoms' parts largely cancel, can be much further off."}, "notes": ["The coefficients are the independent ones of one domain, in Voigt's notation, with x along a and y in the plane of a and b. e is for a held strain, and d for a free crystal.", "The remaining notes are on the crystal's structure and ground state.", "The gap in r²SCAN is typically 20 to 30% too narrow, by our tests."], "structure": {"cell": {"a": 6.687, "b": 3.558, "c": 5.945, "beta": 96.06}, "sites": [["Y", "2a", 0, 0, 0], ["Sc", "2a", 0.3608, 0, 0.4551], ["O", "2a", 0.038, 0, 0.3874], ["O", "2a", 0.3278, 0, 0.0969], ["O", "2a", 0.5855, 0, 0.7637], ["O", "2a", 0.7762, 0, 0.6639]], "relaxed_in": "r²SCAN", "starting_structure": "a calculated one from the Alexandria database"}, "values": {"largest_longitudinal_e_C_per_m2": 0.65, "largest_longitudinal_d_pC_per_N": 6.9, "largest_shear_d_pC_per_N": 10.8, "size_of_hydrostatic_d_pC_per_N": 0.5, "largest_longitudinal_g_mV_m_per_N": 55.3, "largest_thickness_coupling_k2_percent": 1.5, "largest_shear_thickness_coupling_k2_percent": 4.2, "largest_clamped_film_e31f_C_per_m2": 0.85, "largest_harvesting_figure_GPa": 6.0, "e_C_per_m2": {"e11": 0.54, "e12": -0.39, "e13": 0.1, "e15": 0.2, "e24": -0.12, "e26": -0.33, "e31": 0.25, "e32": -0.15, "e33": 0.03, "e35": -0.02}, "d_pC_per_N": {"d11": 5.5, "d12": -5.6, "d13": 0.6, "d15": 5.1, "d24": -0.7, "d26": -4.5, "d31": 2.1, "d32": -2.0, "d33": 0.2, "d35": 1.0}, "elastic_constants_GPa": {"C11": 279, "C12": 145, "C13": 119, "C22": 242, "C23": 132, "C33": 244, "C44": 97.8, "C55": 109, "C66": 73.0, "C15": -49.0, "C25": 16.8, "C35": 7.6, "C46": 10.8}}, "ground_state": {"method": "r²SCAN", "program": "dft", "energy_above_hull_meV_per_atom": 76, "magnetic_order": "none"}, "notes_on_the_results": {"notes": ["The longitudinal e is largest in size along (x, y, z) = (0.95, 0.00, 0.32), at +0.65 C/m². Of that, +0.01 comes from the electrons with the atoms held, and +0.64 from the atoms' shifts, to which the vibration at 268 cm⁻¹ (71% O and 27% Sc, by kinetic energy) gives +0.43.", "A plate's most nearly longitudinal thickness vibration has a coupling k² of up to 1.5%, with the plate's normal along (x, y, z) = (0.93, 0.00, 0.36). Along it, the static permittivity with the cell held is 13.3, and the stiffness against stretching is 235 GPa. A shear thickness vibration's k² is up to 4.2%, with the normal along (x, y, z) = (0.78, 0.55, 0.28). Its motion is along (x, y, z) = (−0.51, 0.79, −0.34), with an e of 0.48 C/m² in size and a stiffness at zero field of 46.0 GPa. The static permittivity along that normal is 13.2.", "In a film that its substrate holds in the plane, the transverse coefficient e₃₁,f, which is the charge on its faces for a stretch in the plane, is up to 0.85 C/m² in size, with the film's normal along (x, y, z) = (0.96, 0.00, 0.30). With that normal, e₃₁,f is −0.85 C/m² for a stretch along (x, y, z) = (0.00, 1.00, 0.00), against −0.31 for one across that. Of the −0.85, −0.05 comes from the electrons with the atoms held, and −0.80 from the atoms' shifts, to which the vibration at 421 cm⁻¹ (97% O, by kinetic energy) gives −0.46. The harvesting figure e₃₁,f²/ε is up to 6.0 GPa, with the normal along (x, y, z) = (0.94, 0.00, 0.35), where e₃₁,f is 0.84 C/m² in size and the film's relative permittivity is 13.5.", "In size, the largest longitudinal d is 6.9 pC/N, along (x, y, z) = (0.94, 0.00, 0.35). The largest voltage coefficient g of a plate with electrodes on its faces, which is d over the free crystal's permittivity, both along its normal, is 55.3 mV m/N, along (x, y, z) = (0.92, 0.00, 0.40). The largest shear coefficient of any cut is 10.8 pC/N in size, with the field along (x, y, z) = (0.80, 0.54, 0.26), and the shear in a plane that contains the field. The hydrostatic coefficient, which is the polarisation that an equal pressure on all sides gives, is 0.5 pC/N in size."]}, "run_times": {"this_property": ["r²SCAN DFPT Γ-point phonons, permittivity and Born charges with their ground state (6 atoms, 128 k-points, further k-points of its own for the field's response): 10 s on 16 vCPUs (AMD EPYC).", "r²SCAN single point with Berry-phase polarisation, 9 runs (6 atoms, 245 k-points): 12 to 19 s each on 4 vCPUs (AMD EPYC), summing to 2.2 min.", "Together these used 12 vCPU-minutes."]}}